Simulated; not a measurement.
{"formula": "NbWFe4", "space_group": "P-3m1", "property": "magnetic ground state among collinear orders", "method": {"name": "r²SCAN", "program": "dft", "known_error": "On metals of V to Ni other than oxides and halides in our tests, it told rightly whether a magnet has a net moment or is an antiferromagnet in 82 of 96, made strong magnets' net moments 14% too large on average, and gave moments to 13 of 22 that have no magnetic order. Its competing phases and elements may have used any of our builds. Put on one zero, their energies agreed within 0.13 meV per atom in nine of ten, but about one magnetic run in fifty ended in another state."}, "notes": ["The moments are spins alone, and a site's is that within a sphere whose radius is about 0.4 of its atom's shortest bond.", "A label such as Fe1 counts that element's sites, in the structure's order.", "The values with spin–orbit coupling rest on a further run, with no atom moved and the spins started along c. All the others leave it out.", "The polarisation is averaged over about 0.1 eV.", "Moments that are too large can reverse the polarisation's sign, as they do in iron.", "r²SCAN puts the magnetic metals Cr, Fe and Co too low in energy beside many of their compounds, so one that has been made can seem unstable, most of all where that element is among its competing phases.", "In our tests r²SCAN made most magnetic metals' net moments too large, a few by over half. A weak moment can be several times too large, and even a large one may not be real."], "caution": "Some of these results are doubtful; see the notes after them.", "values": {"magnetic_order": "ferromagnetic", "kind_of_order_is_decided_in_this_method": true, "net_moment_μB_per_formula_unit": 9.68, "magnetisation_T": 1.41, "site_moments_μB": {"Nb": -0.28, "W": 0.14, "Fe1": 2.59, "Fe2": 2.7, "Fe3": 2.58}, "spin_polarisation_at_fermi_level_percent": 29, "with_spin_orbit": {"sizes_of_spin_moments_μB": {"Nb": 0.27, "Fe": {"from": 2.57, "to": 2.7}}, "net_spin_moment_μB_per_formula_unit": 9.68}, "without_it_on_the_same_k_points": {"sizes_of_spin_moments_μB": {"Nb": 0.26, "Fe": {"from": 2.58, "to": 2.71}}, "net_spin_moment_μB_per_formula_unit": 9.73}, "list_of_orders": [{"order": "parallel spins", "energy_meV_per_magnetic_atom": 0}, {"order": "spins opposed in none of the Fe3–Fe3 pairs at 2.38 Å, half of the Fe2–Fe3 pairs at 2.42 Å and none of the Fe1–Fe3 pairs at 2.44 Å", "energy_meV_per_magnetic_atom": 26}, {"order": "spins opposed in none of the Fe3–Fe3 pairs at 2.38 Å, none of the Fe2–Fe3 pairs at 2.42 Å and half of the Fe1–Fe3 pairs at 2.44 Å", "energy_meV_per_magnetic_atom": 27}]}, "structure": {"cell": {"a": 4.836, "c": 7.887}, "sites": [["Nb", "2d", "1/3", "2/3", 0.067], ["W", "2d", "1/3", "2/3", 0.4479], ["Fe", "1a", 0, 0, 0], ["Fe", "1b", 0, 0, 0.5], ["Fe", "6i", 0.1693, 0.8307, 0.7479]], "relaxed_in": "r²SCAN", "starting_structure": "a guess, made by putting other elements into another crystal's structure, and relaxing or resizing it with learned potentials"}, "ground_state": {"method": "r²SCAN", "program": "dft", "energy_above_hull_meV_per_atom": 84}, "notes_on_the_results": {"notes": ["By their coarse meshes of k-points, the list's energies can be several meV off.", "The opposed moments on Nb are too small to count in the order's name, and over 0.5 μB they would make it ferrimagnetic.", "This is the lowest state found from 13 collinear starts. The list's distances and energies, per Fe, are from rougher runs with fewer k-points, on the structure relaxed from parallel spins. With the two compared states relaxed and with the full k-points, the best other state lies 22 meV per Fe higher. The list leaves out further states, from +37 up."]}}